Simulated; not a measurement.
{"formula": "WSe6ICl6", "space_group": "P-1", "property": "dielectric response", "method": {"name": "r²SCAN+U+rVV10 (U = 3 eV on W) finite displacements for the vibrations and the Born charges, by forces and Berry phases, and HSE06 perturbation theory for the electronic permittivity, at 0 K, in its magnetic order", "program": "dft", "known_error": "In our tests of this method on magnetic insulators in which HSE06 gave a value, most of them with a U, the electronic permittivity was typically 5% from the measured one (12 crystals, whose mean errors reached 10%), and the static one typically 7% (15, many measured at room temperature, whose mean errors reached 21%), but no tested crystal was made of layers or chains or had a moment on a 4d or 5d metal."}, "notes": ["Perturbation theory here doesn't take r²SCAN with spin, so the electronic permittivity is HSE06's, on the same structure.", "The indices and the reflectance, at normal incidence, hold well below the gap and above the vibrations, and the polarisability is by Clausius and Mossotti's relation. A single permittivity is a mean over directions, and the single index and the reflectance follow from the mean electronic permittivity. The principal indices are listed lowest first, and the birefringence is their spread.", "Tensors have x along a and y in the plane of a and b, and a Born tensor is that of the atom at its site's listed position, with a row for each direction of the field. An element's sites are numbered in the structure's order.", "The listed frequencies are harmonic, at Γ and transverse, with each degenerate set given once. Stability away from Γ wasn't calculated.", "The values leave out spin–orbit coupling.", "The remaining notes are on the crystal's structure and ground state.", "The magnetic orders were compared without spin–orbit coupling, which is strong on W, and can change which is lowest.", "r²SCAN+U+rVV10 can choose the wrong magnetic order, or give one to a crystal that really has none.", "A U can give moments to a compound with one d electron that really has none, as it does the metal SrVO₃, and VO₂, whose ions really pair."], "caution": "Some of these results are doubtful; see the notes after them.", "values": {"static_permittivity": 10.7, "electronic_permittivity": 5.55, "ionic_permittivity": 5.16, "refractive_index": 2.36, "principal_refractive_indices": [2.194, 2.25, 2.605], "birefringence": 0.412, "reflectance_below_the_gap": 0.163, "electronic_polarisability_Å3_per_formula_unit": 56.0, "static_permittivity_tensor": [[17.4, 1.0, 0.08], [1.0, 7.38, 0.28], [0.08, 0.28, 7.41]], "electronic_permittivity_tensor": [[6.7, 0.36, 0.14], [0.36, 4.96, 0.15], [0.14, 0.15, 5.01]], "born_charges_e": [{"site": "W", "mean": 6.03, "tensor": [[6.3, -0.65, 0.12], [0.4, 6.6, 0.14], [0, 0.19, 5.19]]}, {"site": "Se1", "mean": -0.23, "tensor": [[-1.18, -0.83, -0.54], [-0.35, -0.05, -0.04], [-0.18, -0.11, 0.54]]}, {"site": "Se2", "mean": 0.56, "tensor": [[0.28, -0.7, 0.57], [-0.16, 0.92, 0.45], [0.27, 0.15, 0.48]]}, {"site": "Se3", "mean": 0.21, "tensor": [[0.17, 0.23, -0.92], [0.19, -0.06, -0.5], [-0.37, -0.11, 0.5]]}, {"site": "I", "mean": 1.27, "tensor": [[3.36, 2.47, 1.51], [0.69, 0.47, 0.41], [0.38, 0.36, -0.02]]}, {"site": "Cl1", "mean": -1.25, "tensor": [[-0.6, 0.1, -0.34], [0.03, -0.64, -0.01], [-0.15, -0.07, -2.52]]}, {"site": "Cl2", "mean": -1.41, "tensor": [[-1.22, 1.27, 0.18], [0.95, -2.33, -0.2], [0.11, -0.03, -0.69]]}, {"site": "Cl3", "mean": -1.52, "tensor": [[-2.29, -0.97, 0.23], [-1.2, -1.38, 0.03], [0.13, -0.11, -0.89]]}], "infrared_active_frequencies_cm-1": [39, 48, 52, 63, 79, 91, 102, 111, 115, 122, 128, 155, 160, 171, 183, 193, 231, 273, 304, 310, 315], "permittivity_that_each_adds": [1.9, 0.24, 0.37, 0.48, 0.02, 0.49, 0.03, 0.04, 0.06, 0.11, 0.08, 0.18, 0.16, 0.12, 0.08, 0.0, 0.03, 0.01, 0.28, 0.29, 0.2], "other_optical_frequencies_cm-1": [43, 53, 66, 71, 87, 91, 104, 115, 163, 168, 187, 187, 213, 239, 272, 279, 310, 374], "highest_polar_longitudinal_frequency_cm-1": 339}, "structure": {"cell": {"a": 6.666, "b": 7.407, "c": 8.014, "alpha": 92.51, "beta": 98.06, "gamma": 95.83}, "sites": [["W", "1a", 0, 0, 0], ["Se", "2i", 0.3533, 0.7215, 0.6235], ["Se", "2i", 0.4366, 0.4822, 0.2274], ["Se", "2i", 0.4762, 0.2449, 0.62], ["I", "1g", 0, 0.5, 0.5], ["Cl", "2i", 0.0841, 0.0131, 0.2939], ["Cl", "2i", 0.1244, 0.7181, 0.983], ["Cl", "2i", 0.3237, 0.1439, 0.9735]], "relaxed_in": "r²SCAN+U+rVV10 (U = 3 eV on W)", "starting_structure": "a calculated one from the Materials Project"}, "ground_state": {"method": "r²SCAN+U+rVV10", "program": "dft", "energy_above_hull_meV_per_atom": 0, "magnetic_order": "ferromagnetic", "kind_of_order_is_decided_in_this_method": false}, "notes_on_the_results": {"notes": ["Of the 5.16 that the ions add to the mean permittivity, 1.90 comes from the vibration at 39 cm⁻¹ (kinetic energy 31% Cl, 26% I, 22% W and 21% Se), 0.49 from that at 91 cm⁻¹ (65% I and 32% Se) and 0.48 from that at 63 cm⁻¹ (53% Se, 21% Cl and 20% W). The polar vibrations' mean frequency, weighted by what each adds and taken over inverse squares, is 54 cm⁻¹.", "The lowest optical vibration's kinetic energy is 31% Cl, 26% I, 22% W and 21% Se, and the highest one's 100% Cl.", "Where the gap without exact exchange is narrow or closed, as it is here, HSE06's electronic permittivity can be far off.", "The structure's symmetry forbids piezoelectricity.", "For comparison, the crystal was relaxed again and calculated wholly in PBEsol, with a U of 6.2 eV on W, without dispersion forces. Its volume there is 0.7% larger. Its gap on the k-mesh is then 0.94 eV. That gives a mean electronic permittivity of 6.53 and a static one of 12.2, with the lowest vibration at 32 cm⁻¹. That relaxation, and any run in PBEsol with phonons or Berry phases, count in this record's times, but not in its values.", "The remaining notes are on the crystal's structure and ground state.", "The magnetic order is undecided, since the lowest states are too close to rank with confidence.", "The gap depends on the order: in r²SCAN+U+rVV10 and on the same k-points, another state, with opposed spins and no net moment, has a gap that is 0.17 eV wider.", "The gap in r²SCAN+U+rVV10 may be too narrow, but a U on Mo or W can also open a gap in a crystal that is really a metal."]}, "run_times": {"this_property": ["r²SCAN+U+rVV10 finite-difference Γ-point phonons with their ground state (14 atoms, 60 k-points, spin-polarised): 13 min on 16 vCPUs (AMD EPYC).", "r²SCAN+U+rVV10 single point with Berry-phase polarisation, 43 runs (14 atoms, 150 k-points, spin-polarised): 35 to 86 s each on 16 vCPUs (AMD EPYC), summing to 48 min.", "HSE06 single point (14 atoms, 24 k-points, spin-polarised): 12 min on 16 vCPUs (AMD EPYC).", "HSE06 DFPT permittivity and Born charges with their ground state (14 atoms, 24 k-points, further k-points of its own for the field's response, spin-polarised): 25 min on 32 vCPUs (AMD EPYC).", "PBEsol+U single point, 4 runs (14 atoms, spin-polarised): from 14 s (18 k-points, light settings) to 31 s (30 k-points) on 4 vCPUs (AMD EPYC), summing to 84 s.", "PBEsol+U single point (14 atoms, 128 k-points, spin-polarised): 25 s on 16 vCPUs (AMD EPYC).", "PBEsol+U search for the lowest filling of the orbitals, 2 runs (14 atoms, 8 k-points, spin-polarised, light settings): 20 s to 2.9 min each on 4 vCPUs (AMD EPYC).", "PBEsol+U relaxation, 3 runs (14 atoms, spin-polarised): from 16 s (48 k-points, 2 steps) to 33 s (30 k-points, 10 steps) on 16 vCPUs (AMD EPYC), summing to 73 s.", "PBEsol+U single point with band energies, 3 runs (14 atoms, 120 k-points, spin-polarised): from 26 s (bands at 30 k-points) to 43 s (bands at 201 k-points) on 16 vCPUs (AMD EPYC), summing to 1.7 min.", "PBEsol+U DFPT Γ-point phonons, permittivity and Born charges with their ground state (14 atoms, 60 k-points, spin-polarised): 61 min on 16 vCPUs (AMD EPYC).", "PBEsol+U DFPT Γ-point phonons with their ground state (14 atoms, 252 k-points, spin-polarised): 4.6 h on 16 vCPUs (AMD EPYC).", "Together these used 124 vCPU-hours."]}}